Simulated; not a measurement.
{"formula": "Y3Si", "space_group": "Pnma", "property": "plasma frequency and Fermi velocity", "method": {"name": "r²SCAN", "program": "The DFT code and BoltzTraP2 26.3.1", "known_error": "In our tests on 28 metals, its plasma frequencies missed the measured ones by 13% in the median and were mostly too high, most of all in the magnets Fe and FeSn, at 1.7 and 2.6 times the measured."}, "notes": ["BoltzTraP2 interpolated the bands from 576 irreducible k-points. The sums over the Fermi surface are at 300 K, without spin–orbit coupling. The plasma frequency is Drude's, unscreened. All electrons are taken to have one mean free path λ, which isn't calculated. Correlations that make electrons heavier are left out.", "These are the figures of the magnetic order that is given, and can change much with that order.", "The remaining notes are on the crystal's structure and ground state.", "r²SCAN can give a metal moments that are too large, or that the real one lacks, and can choose the wrong order."], "caution": "The crystal's structure or ground state is in some doubt; see the notes after the results.", "structure": {"cell": {"a": 7.669, "b": 9.226, "c": 6.348}, "sites": [["Y", "4c", 0.0331, 0.25, 0.1347], ["Y", "8d", 0.1769, 0.0578, 0.6516], ["Si", "4c", 0.376, 0.25, 0.9346]], "relaxed_in": "r²SCAN", "starting_structure": "a calculated one from the Open Quantum Materials Database"}, "values": {"plasma_frequency_eV": 1.23, "rms_fermi_velocity_1e5_m_per_s": 2.08, "resistivity_times_mean_free_path_1e-16_ohm_m2": 70.8, "lowest_plasma_frequency_eV": 1.07, "highest_plasma_frequency_eV": 1.31, "resistivity_times_mean_free_path_along_best_axis_1e-16_ohm_m2": 60.0, "resistivity_times_mean_free_path_along_worst_axis_1e-16_ohm_m2": 93.7, "spin_polarisation_of_current_percent": 22}, "ground_state": {"method": "r²SCAN", "program": "dft", "energy_above_hull_meV_per_atom": 24, "magnetic_order": "ferromagnetic", "kind_of_order_is_decided_in_this_method": false}, "notes_on_the_results": {"notes": ["The plasma frequency is 1.31 eV along b, 1.29 along a and 1.07 along c, with a root mean square of 1.23.", "The resistivity times λ is 60.0 × 10⁻¹⁶ Ω m² along b, 66.5 along a and 93.7 along c, with a harmonic mean of 70.8.", "The mean plasma frequency is 0.96 eV for the majority spin and 0.77 eV for the minority spin, which add in squares. In these sums the two spins have 0.22 and 0.16 states per eV and atom, with root-mean-square velocities of 2.13 and 2.01 × 10⁵ m/s. With one relaxation time, the current's spin polarisation is 22%, in favour of the majority spin.", "The remaining notes are on the crystal's structure and ground state.", "The magnetic order is undecided, since the lowest states are too close to rank with confidence."]}, "run_times": {"this_property": ["r²SCAN single point with band energies, 7 runs (16 atoms, 192 k-points, spin-polarised): from 34 s (bands at 96 k-points) to 92 s (bands at 576 k-points) on 16 vCPUs (AMD EPYC), summing to 6.8 min.", "BoltzTraP2, band interpolation and Boltzmann transport, 4 runs (16 atoms, 17 bands): from 3 s (42 irreducible k-points) to 5 s (576 irreducible k-points) on 4 vCPUs (Intel Xeon), summing to 16 s.", "Together these used 1.8 vCPU-hours."]}}